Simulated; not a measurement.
{"formula": "LiAlCr4Te8", "space_group": "F-43m", "property": "relaxed structure and formation energy", "method": {"name": "r²SCAN+rVV10", "program": "dft"}, "notes": ["A learned potential took the relaxation's first steps, and DFT finished it. No distortion of lower symmetry was looked for, except any that an order of spins or orbitals brings, so the crystal may be unstable against one.", "The values with spin–orbit coupling rest on a further run, with no atom moved and the spins started along c. All the others leave it out.", "The hull is built from a list of measured and predicted phases of these elements, in the same method. Most of those were relaxed by a learned potential and then loosely by DFT, which in a few left the potential's cell as it was.", "In our tests the cohesive energies of 22 transition metals missed by 0.4 eV per atom on average, and a compound carries its elements' errors in proportion.", "A label such as Te1 counts that element's sites, in the structure's order.", "The formation energy is relative to bcc Li, fcc Al, antiferromagnetic bcc Cr and trigonal Te.", "Our list of phases has no other structure of this formula, so none was compared.", "r²SCAN+rVV10 can choose the wrong magnetic order, or give one to a crystal that really has none."], "caution": "Some of these results are doubtful; see the notes after them.", "values": {"formation_energy_eV_per_atom": -0.549, "energy_above_hull_meV_per_atom": 12, "cohesive_energy_eV_per_atom": 3.43, "band_gap_eV": 0.3, "gap_is_direct": false, "least_direct_gap_eV": 0.4, "density_g_per_cm3": 5.64, "volume_Å3_per_atom": 26.56, "magnetic_order": "ferromagnetic", "kind_of_order_is_decided_in_this_method": false, "net_moment_μB_per_formula_unit": 12.0, "formation_energy_with_spin_orbit_eV_per_atom": -0.541, "band_gap_with_spin_orbit_eV": 0.0, "dimensions_of_bonding": 3, "is_polar": false, "nearest_neighbours_Å": {"Al–Te": 2.65, "Li–Te": 2.68, "Cr–Te": 2.69}, "neighbours": {"Li": "4 Te at 2.68 Å [LiTe₄ tetrahedron]", "Al": "4 Te at 2.65 Å [AlTe₄ tetrahedron]", "Cr": "6 Te (3 at 2.69 and 3 at 2.80 Å) [CrTe₆ octahedron, angles 84 to 95°]", "Te1": "1 Al at 2.65 Å and 3 Cr at 2.80 Å", "Te2": "1 Li at 2.68 Å and 3 Cr at 2.69 Å"}, "shortest_distances_of_other_pairs_Å": {"Cr–Cr": 3.92}, "lowest_mixture_of_other_formulas": [{"formula": "Cr2Te3", "space_group": "P-31c", "share_of_atoms": 0.714, "formation_energy_eV_per_atom": -0.454, "structure_is_from": "the Materials Project"}, {"formula": "LiAlTe2", "space_group": "I-42d", "share_of_atoms": 0.286, "formation_energy_eV_per_atom": -0.826, "structure_is_from": "the Materials Project"}], "energy_above_that_mixture_meV_per_atom": 12}, "structure": {"cell": {"a": 11.415}, "sites": [["Li", "4a", 0, 0, 0], ["Al", "4c", 0.25, 0.25, 0.25], ["Cr", "16e", 0.6287, 0.6287, 0.6287], ["Te", "16e", 0.384, 0.384, 0.384], ["Te", "16e", 0.8646, 0.8646, 0.8646]], "relaxed_in": "r²SCAN+rVV10", "before_relaxation": {"source": "a calculated one, made by putting other elements into a structure from the Materials Project or the Crystallography Open Database and relaxing it with the learned potential PET-OMat", "space_group": "F-43m", "cell": {"a": 11.469}, "sites": [["Li", "4a", 0, 0, 0], ["Al", "4c", 0.25, 0.25, 0.25], ["Cr", "16e", 0.6289, 0.6289, 0.6289], ["Te", "16e", 0.3852, 0.3852, 0.3852], ["Te", "16e", 0.8642, 0.8642, 0.8642]]}}, "notes_on_the_results": {"notes": ["Through its 4 Te, Li shares corners with 12 Cr. Through its 4 Te, Al shares corners with 12 Cr. Through its 6 Te, Cr shares edges with 6 Cr, and corners with 3 Li and 3 Al.", "The magnetic order is undecided, since the lowest states are too close to rank with confidence.", "The gap depends on the order: in r²SCAN+rVV10 and on the same k-points, another state, with opposed spins and no net moment, has a gap that is 0.30 eV wider.", "The band gap runs from the top of the valence bands at Γ in the majority spin to the bottom of the conduction bands at Γ in the other. The least direct gap within one spin lies at Γ.", "With spin–orbit coupling any gap is at most 0.02 eV.", "Calculated moments can open a gap as narrow as this crystal's in one that is really a metal, as r²SCAN's do in TaSe₂, though a real gap may also be wider."], "on_the_method": {"known_error": "On compounds with a large volume per atom in our tests, it missed measured formation enthalpies by 0.06 eV per atom and volumes by 1.7% on average. Its competing phases and elements may have used any of our builds. Put on one zero, their energies agreed within 0.13 meV per atom in nine of ten, but about one magnetic run in fifty ended in another state."}}, "run_times": {"relaxation_and_ground_state": ["The learned potential PET-OMat, first guess at the structure, which DFT may not use (14 atoms): 12 s on 4 vCPUs (AMD EPYC).", "r²SCAN+rVV10 single point, 5 runs (14 atoms, spin-polarised): from 22 s (3×3×3 k-mesh) to 48 s (128 k-points) on 4 vCPUs (Intel Xeon), summing to 3.0 min.", "r²SCAN+rVV10 single point, 6 runs (spin-polarised): from 9 s (28 atoms, 32 k-points, light settings) to 35 s (28 atoms, 64 k-points) on 16 vCPUs, summing to 1.7 min.", "r²SCAN+rVV10 relaxation (14 atoms, 4×4×4 k-mesh, spin-polarised, 6 steps): 19 s on 16 vCPUs (Intel Xeon).", "r²SCAN+rVV10 single point with band energies, 3 runs (14 atoms, 128 k-points, spin-polarised): from 16 s (bands at 11 k-points) to 32 s (bands at 32 k-points) on 16 vCPUs (Intel Xeon), summing to 77 s.", "r²SCAN+rVV10 single point with band energies (14 atoms, 3×3×3 k-mesh, bands at 7 k-points, spin-polarised): 32 s on 4 vCPUs (Intel Xeon).", "r²SCAN+rVV10+SOC single point with band energies (14 atoms, 3×3×3 k-mesh, bands at 7 k-points): 25 s on 16 vCPUs (Intel Xeon).", "Together these used 75 vCPU-minutes."]}}